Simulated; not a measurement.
{"series": "H, at the vacancy that O71 leaves in a stack of amorphous HfO₂ on amorphous SiO₂, and in stacks of the same bonding, by the share of Zr among Hf and Zr", "what_changes": "the share of Zr among Hf and Zr", "about": "These values are gathered from the members' own records, and the series may have further members that aren't given here. A pair of members is compared in the methods that have both. The methods disagree on it if two put it in opposite orders, each by more than any stated margin, and it's otherwise too close to tell if one is within that margin. Signs are counted likewise. A percentage is null where the mean size is within the margin. Agreement between methods doesn't show that they're right.", "quantities": [{"quantity": "the binding energy against the free atoms or radicals, in eV, with the Fermi level at mid-gap in the material that each member names", "methods_and_checks": [{"for": ["0%: a vacancy of O, with amorphous HfO₂"], "about": "Plane-wave PAW DFT, with waves that fade out about a cutoff of 510 eV and end at 561, the one k-point (¼, ¼, ¼) and 0.01 eV of Gaussian smearing. The meta-GGA r²SCAN and the screened hybrid HSE06 each relaxed all the atoms, at a fixed lattice. The learned potential PET-MAD proposed the forms. Each defect is in its lowest held charge, and a group such as OH is whole unless a note says otherwise. A layer's band edges are calculated apart, in the same functional on a k-mesh, and lined up by the potential at its inner atoms. They are the bulk material's, and lack a thin layer's confinement, though a monolayer's are those of the lone sheet. A crystal's have r²SCAN's shift from spin–orbit coupling, which nothing else has, and a glass's lie in the tails of its bands. Against 10 measured activation energies of H₂'s reaction with dangling bonds and of the H's loss, with zero-point terms, HSE06 was 0.35 eV off on average (16% of their size). That missed our marks, but beat predicting no change between like cases. The others' mean misses were: HISS 0.36 eV (17%), r²SCAN 0.39 eV (18%). At the Si and Ge of a channel, its barriers counted from H₂ in the gas were on average 0.33 eV too low (21%), and its energies to free an H atom 0.48 eV too high (18%). Some of the measured barriers count from H₂ dissolved in the oxide, which could move that first error by 0.1 eV (6%) either way. Those are all in Si, SiGe, SiC or SiO₂, and no other material's, passivant's or step's energy was checked. r²SCAN's anharmonic X–H stretches were on average 2.6% from 12 measured ones, some of them on free surfaces. That failed our check, as it did no better between like cases than predicting no change. Against 10 measured levels of dangling bonds at Si and SiC under SiO₂, HSE06 was 0.58 eV off on average (28% of the gap). That failed our check, as it did no better between like cases than predicting no change. On Si its +1/0 levels were on average 0.31 eV too low (28%), and its 0/−1 levels 0.13 eV too high (12%). On SiC those of a C adatom over a second-layer C, which may not be the measured centre, were 2.01 eV too high (62%). Against 46 measured levels of main-group defects in bulk crystals, placed in the middle of such stacks' channels, HSE06 gave a value for 43, and was 0.13 eV off on average (7% of the gap). That missed our marks, but beat predicting no change between like cases. Against 24 measured levels of transition metals placed likewise, HSE06 was 0.18 eV off on average (13% of the gap). That passed our check. Against 9 measured levels in insulators, which are less surely assigned, HSE06 gave a value for 7, and was 0.54 eV off on average (8% of the insulator's calculated gap), mostly too low. That missed our marks, but beat predicting no change between like cases. Against 36 measured valence offsets at insulators, HSE06 was 0.73 eV off on average (36% of their size), mostly too low. That missed our marks, but beat predicting no change between like cases. HSE06's isotropic hyperfine couplings were a median of 22% from 9 measured ones. That missed our marks, but beat predicting no change between like cases. For amorphous HfO₂ on amorphous SiO₂, the HSE06 barrier for holes from amorphous HfO₂ into amorphous SiO₂, as a mean over its interfaces, is 0.37 eV (36%) under the median of 2 laboratories' measurements."}, {"for": ["50%: a vacancy of O, with amorphous Hf₀.₅Zr₀.₅O₂", "100%: a vacancy of O, with amorphous ZrO₂"], "about": "Plane-wave PAW DFT, with waves that fade out about a cutoff of 510 eV and end at 561, the one k-point (¼, ¼, ¼) and 0.01 eV of Gaussian smearing. The meta-GGA r²SCAN and the screened hybrid HSE06 each relaxed all the atoms, at a fixed lattice. The learned potential PET-MAD proposed the forms. Each defect is in its lowest held charge, and a group such as OH is whole unless a note says otherwise. A layer's band edges are calculated apart, in the same functional on a k-mesh, and lined up by the potential at its inner atoms. They are the bulk material's, and lack a thin layer's confinement, though a monolayer's are those of the lone sheet. A crystal's have r²SCAN's shift from spin–orbit coupling, which nothing else has, and a glass's lie in the tails of its bands. Against 10 measured activation energies of H₂'s reaction with dangling bonds and of the H's loss, with zero-point terms, HSE06 was 0.35 eV off on average (16% of their size). That missed our marks, but beat predicting no change between like cases. The others' mean misses were: HISS 0.36 eV (17%), r²SCAN 0.39 eV (18%). At the Si and Ge of a channel, its barriers counted from H₂ in the gas were on average 0.33 eV too low (21%), and its energies to free an H atom 0.48 eV too high (18%). Some of the measured barriers count from H₂ dissolved in the oxide, which could move that first error by 0.1 eV (6%) either way. Those are all in Si, SiGe, SiC or SiO₂, and no other material's, passivant's or step's energy was checked. r²SCAN's anharmonic X–H stretches were on average 2.6% from 12 measured ones, some of them on free surfaces. That failed our check, as it did no better between like cases than predicting no change. Against 10 measured levels of dangling bonds at Si and SiC under SiO₂, HSE06 was 0.58 eV off on average (28% of the gap). That failed our check, as it did no better between like cases than predicting no change. On Si its +1/0 levels were on average 0.31 eV too low (28%), and its 0/−1 levels 0.13 eV too high (12%). On SiC those of a C adatom over a second-layer C, which may not be the measured centre, were 2.01 eV too high (62%). Against 46 measured levels of main-group defects in bulk crystals, placed in the middle of such stacks' channels, HSE06 gave a value for 43, and was 0.13 eV off on average (7% of the gap). That missed our marks, but beat predicting no change between like cases. Against 24 measured levels of transition metals placed likewise, HSE06 was 0.18 eV off on average (13% of the gap). That passed our check. Against 9 measured levels in insulators, which are less surely assigned, HSE06 gave a value for 7, and was 0.54 eV off on average (8% of the insulator's calculated gap), mostly too low. That missed our marks, but beat predicting no change between like cases. Against 36 measured valence offsets at insulators, HSE06 was 0.73 eV off on average (36% of their size), mostly too low. That missed our marks, but beat predicting no change between like cases. HSE06's isotropic hyperfine couplings were a median of 22% from 9 measured ones. That missed our marks, but beat predicting no change between like cases."}], "members": [{"member": "0%: a vacancy of O, with amorphous HfO₂", "note": "At mid-gap HSE06 has the charge +2 when bare, and +1 with the passivant. In HSE06's charge +3 the passivant has left the vacancy's neighbours, and bonds only to O91. That charge's energies and levels are those of the open vacancy with the passivant beside it. In HSE06's charge +2 the passivant has left the vacancy's neighbours, and bonds only to O100. That charge's energies and levels are those of the open vacancy with the passivant beside it. With the passivant: In HSE06 these atoms have left their sites in the clean stack, by up to 1.7 Å: in charge +3, O209; in charge +2, O100 and Si131. The energies and levels of such a charge include that rearrangement.", "HSE06": 2.81, "HISS": 2.78, "r²SCAN": 3.19}, {"member": "50%: a vacancy of O, with amorphous Hf₀.₅Zr₀.₅O₂", "note": "At mid-gap HSE06 has the charge +2 when bare, and +1 with the passivant. In HSE06's charge +3 the passivant has left the vacancy's neighbours, and bonds only to O91. The vacancy has itself moved or spread, so that charge's energies and levels include a rearrangement. In HSE06's charge +2 the passivant has left the vacancy's neighbours, and bonds only to O91. The vacancy has itself moved or spread, so that charge's energies and levels include a rearrangement. With the passivant: In HSE06 these atoms have left their sites in the clean stack, by up to 2.5 Å: in charge +3 and +2, O91 and Si131; in charge −1, H226. The energies and levels of such a charge include that rearrangement. With the passivant: In charge 0 the atoms ended in different forms in HSE06 and r²SCAN, so part of their difference is one of structure.", "HSE06": 2.6, "HISS": 2.76, "r²SCAN": 2.97}, {"member": "100%: a vacancy of O, with amorphous ZrO₂", "note": "At mid-gap HSE06 has the charge +2 when bare, and +3 with the passivant. In HSE06's charge +3 the passivant has left the vacancy's neighbours, and bonds only to O100. The vacancy has itself moved or spread, so that charge's energies and levels include a rearrangement. In HSE06's charge +2 the passivant has left the vacancy's neighbours, and bonds only to O100. The vacancy has itself moved or spread, so that charge's energies and levels include a rearrangement. With the passivant: In HSE06 these atoms have left their sites in the clean stack, by up to 2.5 Å: in charge +3 and +2, O91 and Si131; in charge −1, H226. The energies and levels of such a charge include that rearrangement. With the passivant: In charge 0 the atoms ended in different forms in HSE06 and r²SCAN, so part of their difference is one of structure.", "HSE06": 2.81, "HISS": 3.08, "r²SCAN": 2.79}], "agreement": {"margin": 0.05, "all methods": {"on_each_member's_sign": {"agree": 3, "disagree": 0}, "on_each_pair's_order": {"agree": 0, "disagree": 2, "too_close_to_tell": 1}}, "HISS against HSE06": {"on_each_member's_sign": {"agree": 3, "disagree": 0}, "on_each_pair's_order": {"agree": 1, "disagree": 0, "too_close_to_tell": 2}, "mean_difference": 0.133, "mean_absolute_difference_as_percent_of_the_mean_size": 5.6, "mean_absolute_difference_in_changes_between_members_as_percent_of_their_mean_size": 142.9}, "r²SCAN against HSE06": {"on_each_member's_sign": {"agree": 3, "disagree": 0}, "on_each_pair's_order": {"agree": 1, "disagree": 1, "too_close_to_tell": 1}, "mean_difference": 0.243, "mean_absolute_difference_as_percent_of_the_mean_size": 9.4, "mean_absolute_difference_in_changes_between_members_as_percent_of_their_mean_size": 190.5}}}, {"quantity": "the energy that passivation takes up, in eV, with atoms exchanged with their elements and the Fermi level at mid-gap in the material that each member names"}, {"quantity": "the level +3/+2 with the passivant, in eV over the valence edge of the material that each member names"}, {"quantity": "the level +3/+1 with the passivant, in eV over the valence edge of the material that each member names"}, {"quantity": "the level +2/+1 with the passivant, in eV over the valence edge of the material that each member names"}, {"quantity": "the level +1/0 with the passivant, in eV over the valence edge of the material that each member names"}, {"quantity": "the level +1/−1 with the passivant, in eV over the valence edge of the material that each member names"}, {"quantity": "the level 0/−1 with the passivant, in eV over the valence edge of the material that each member names"}]}